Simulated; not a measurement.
{"formula": "MnPd4Au4", "space_group": "I4/mmm", "property": "optical response and colour of a metal", "method": {"name": "r²SCAN", "program": "dft", "known_error": "In our tests on 21 metals, its reflectance near 633 nm missed the measured one by 4 percentage points in the median, but by 19 to 28 in copper, TiN and AuAl₂, and in an earlier test by 38 in VN."}, "notes": ["The spectrum is that of independent particles, without local fields or spin–orbit coupling. The free electrons' damping isn't calculated, but taken as 0.1 eV. The transitions between bands are smeared by 0.1 eV, and their lifetimes, which would smooth peaks and dips, are left out.", "A reflectance is a flat surface's at normal incidence, and the colour is that of its mirror reflection in daylight. They and ε are means over polarisations. The film is free-standing and has that mean ε, and the sunlight is AM1.5G. The sphere is far smaller than the wavelength, and a value for a range is a mean over photon energy.", "r²SCAN puts the filled d bands of Au too high, so any transitions from them begin too low, in a true metal by some tenths of an eV. These are the figures of the magnetic order that is given, and can change much with that order. The plasma energy and colour can be far off if the moments are false.", "The lowest plasmon is taken as the first energy at which ε₁ rises through zero with an ε₂ under 2, or under 5 if that zero is sharp. The strongest peak of energy loss can lie far higher. Over 8 eV ε₁ often grazes zero, so the plasmon can be many eV wide, and another zero could have counted. Its energy hasn't been tested against measurement.", "The remaining notes are on the crystal's structure and ground state.", "r²SCAN can give a metal moments that are too large, or that the real one lacks, and can choose the wrong order."], "structure": {"cell": {"a": 8.438, "c": 4.049}, "sites": [["Mn", "2a", 0, 0, 0], ["Pd", "8i", 0.3322, 0, 0], ["Au", "8h", 0.3339, 0.3339, 0]], "relaxed_in": "r²SCAN", "starting_structure": "a calculated one from the Alexandria database"}, "values": {"unscreened_plasma_energy_of_free_electrons_eV": 6.0, "least_unscreened_plasma_energy_over_polarisations_eV": 5.67, "polarisation_of_plasmon_and_onset": "none, as they are those of the mean ε", "lowest_plasmon_eV": 23.12, "interband_onset_eV": null, "reflectance_percent": {"450 nm": 51, "550 nm": 56, "633 nm": 58, "650 nm": 59}, "permittivity_at_633_nm": {"ε1": -5.4, "ε2": 17}, "interband_ε2": {"0.5 eV": 34, "0.75 eV": 24, "1 eV": 22, "1.25 eV": 23, "1.5 eV": 23, "2 eV": 17, "3 eV": 13, "5 eV": 5.0}, "plasmonic_quality_−ε1/ε2_at_633_nm": 0.31, "colour_CIELAB": {"L*": 80, "a*": 1, "b*": 5, "C*": 5}, "sunlight_absorbed_by_an_opaque_piece_percent": 36, "daylight_through_a_10_nm_film_percent": 27, "width_of_hyperbolic_range_eV": 0.0, "absorption_of_a_small_sphere_in_water_um2_per_um3": {"400 to 700 nm": 18, "700 to 1350 nm": 5.5}, "mean_interband_ε2_from_800_to_2500_nm": 24}, "ground_state": {"method": "r²SCAN", "program": "dft", "energy_above_hull_meV_per_atom": 14, "magnetic_order": "ferromagnetic"}, "notes_on_the_results": {"notes": ["The free electrons' plasma energy is 6.00 eV (6.2 across c and 5.7 along c). The mean ε₁ first rises through zero at 6.92 eV, but with an ε₂ of 3.5 that is too damped to count as a plasmon. With such a loss a zero counts only if its width is under a fifth of its energy, and this one's width is 4.59 eV. The lowest zero that is sharp, or has little loss, is the plasmon at 23.12 eV.", "The mean ε₂ of the transitions between bands is already over 1 at 0.3 eV, the lowest energy that is looked at, so no onset is given. A clear window, in which it stays under 1 just above the plasmon, is looked for only where the plasmon lies under 5 eV.", "The absorption of a small sphere of it in water has no strong, clear peak between 0.5 and 5 eV, but rises to 92 μm² per μm³ by 5 eV. The sphere's plasmon needs ε₁ near −3.5 and a small ε₂.", "From 6.53 eV to 6.95 eV, ε₁ is negative for one polarisation and positive for another. But to count as hyperbolic it has to be larger in size than ε₂ in both, and no such range is 0.05 eV wide. Within that stretch it comes nearest at 6.68 eV, where ε is −0.25 + 3.8i across c and 0.10 + 3.9i along c.", "The remaining notes are on the crystal's structure and ground state.", "Another structure of this formula, one from Alexandria in space group I4/mmm too but with its atoms arranged differently, lies 10 meV per atom below the crystal."]}, "run_times": {"this_property": ["r²SCAN single point with independent-particle optics (9 atoms, 768 k-points, 384-point k-mesh for the optics, 155 bands, k·p interpolation between the k-points, spin-polarised): 56 s on 16 vCPUs (AMD EPYC)."]}}